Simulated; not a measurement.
{"step": "IrF6* + BH2* → IrF5* + BH2F*", "face": "Ir(111)", "about": "Part of a network of reactions for the thermal atomic layer deposition of Ir on itself. The slab was cut from the crystal at rev-vdW-DF2's lattice (a = 3.859 Å), and is 11.1 Å thick, with its lowest 67% of atoms held. In rev-vdW-DF2's tests of this slab with Cl, CO and an adatom, a finer k-mesh than the energies' moved an energy of adsorption by up to 0.02 eV (1.0%), a wider cell (where the site was the same) by 0.05 eV (2.3%), and more held layers by 0.06 eV (2.9%), where the percentages are of those energies' mean size.", "method": "Plane-wave PAW DFT in our DFT code. rev-vdW-DF2 made the structures and vibrations, from starts that learned potentials proposed, and r²SCAN+rVV10, optB88-vdW and RPBE are single points on those structures. optB88-vdW is close kin to rev-vdW-DF2, so their agreement shows little, and RPBE has no dispersion, so it binds large fragments too weakly. A star marks what is adsorbed. Each fragment is alone in its cell on a clean face, where a film that grows is crowded and rough. Energies are electronic, with no zero-point energy unless they say so. The slab is Ir96, with its lowest 64 atoms held, in a cell of 1.03 nm² by 30 Å, with a dipole correction. Its k-mesh is 2×2 shifted for structures and 3×3 shifted for energies, which are extrapolated from a Gaussian smearing of 0.2 eV. Each energy had a search for lower electronic states. rev-vdW-DF2's also tested for a magnet, and the other methods have spin only where it found one. Wavenumbers are with the slab held still, so by the reduced mass the stretch of a bond to one of its atoms is too low, by up to about half where that atom is much the lighter. Reactants and products are each at their lowest found, and apart, from runs that aren't among those timed here. For a metal complex that any cycle doses, a whole silane, H2, O2, O3 and N2O, that is only among the forms in which it lands from the gas. Atoms count as bonded within 1.22 times the sum of their covalent radii plus 0.1 Å, and hollows of different stacking aren't told apart.", "search": "The learned potential PET-MAD began 36 scans and 80 guesses with the bonds half made, and refined the lowest, which it also tried at 24 other places. Another learned potential climbed from 32 copies of the lowest tops. DFT tried 3 of the lowest paths, and a lower one may exist. Moves between sites and conformers are taken to be faster than the step. One calculator jumped between all these structures, which is the likely cause of any warning on its trajectory's energy.", "known_errors": ["Against 15 barriers of small molecules on Ru, Rh, Ir and NiAl, derived from measurements (three are those of functionals that match molecular beams, one of them RPBE), the mean absolute error was 0.41 eV (46% of the mean size) in rev-vdW-DF2, 0.50 (55%) in r²SCAN+rVV10, 0.35 (39%) in optB88-vdW and 0.16 (18%) in RPBE. On average rev-vdW-DF2 put the 7 from the gas 0.56 eV (77%) too low, the 5 splittings on the surface 0.29 eV (31%) too low and the 3 recombinations 0.28 eV (22%) too high. In rev-vdW-DF2, 29 differences between them of over 0.2 eV (0.87 on average) were 58% off, and 86% had the right sign. So rev-vdW-DF2 missed our pass mark (0.2 eV and 25%, with differences under 50% off and 85% right in sign). RPBE met it. Trends between faces are barely tested. No measured case had a halogen, a precursor or a large ligand, or was on Mo or a silicide.", "In all 26 whole reactions that were checked against tabulated enthalpies (of metal halides, carbonyls and RuO₄), all four methods put the way from the gaseous precursor to the film too far uphill, by a mean 1.6 to 1.9 eV a molecule (47% to 57% of the mean size). Their spread doesn't show this error, and how it's shared among the steps is unknown.", "A random 162 steps were searched again on PET-MAD alone, about three times as hard and from another seed. In rev-vdW-DF2 its top was over 0.1 eV lower (about 14% of a typical barrier) in 24, and that much higher in 11. Only 10 of the lower ones were converged saddles that lead to the products, and those were at most 0.5 eV lower.", "As a test of the program alone, VASP made r²SCAN+rVV10 single points on the same structures for 1099 steps of smaller fragments without spin. Its barriers differed from our DFT code's by a mean 0.004 eV (0.6% of their mean size), and by at most 0.03."], "outcome": "The top is a saddle that was converged on DFT's forces, with a negative curvature along its mode. DFT relaxations from its two sides gave the structures before and after it. Those could stop at 0.05 eV/Å, so either may be a shelf and no true minimum.", "top_above_the_reactants_eV": {"rev-vdW-DF2": 0.4, "r²SCAN+rVV10": 0.53, "optB88-vdW": 0.39, "RPBE": 0.29, "range": "0.24 eV, 60% of their mean size (0.14 eV without RPBE)"}, "rates": {"about": "By transition-state theory, at kT/h over the highest in free energy of the top and the two sides, with no tunnelling, diffusion or count of equivalent paths. Where two fragments meet, a constant is per site, and is to be multiplied by both coverages. The adsorbate's atoms vibrate harmonically on a rigid slab, with imaginary modes and those under 50 cm⁻¹ raised to that, which understates the entropy of what is loosely bound.", "°C": [200, 300, 400], "forward": {"rev-vdW-DF2_zero_point_change_to_the_top_eV": -0.01, "rev-vdW-DF2_prefactor_over_the_top_at_300_°C_per_s": "3.6e+12", "log10_rate_constant_per_s": {"rev-vdW-DF2": [8.4, 9.1, 9.6], "r²SCAN+rVV10": [7.0, 8.0, 8.7], "optB88-vdW": [8.5, 9.2, 9.7], "RPBE": [9.6, 10.1, 10.5], "range": [2.6, 2.1, 1.8], "range_without_RPBE": [1.5, 1.2, 1.0]}}}, "in_rev-vdW-DF2": {"apart": {"IrF6*": "F to 1 Ir (×3)", "BH2*": "B to 3 Ir; H to 1 Ir (×2)", "IrF5*": "Ir to 2 Ir; F to 1 Ir (×4)"}, "along_the_path": {"before": {"eV_against_the_top_on_the_structures_mesh": -0.43, "parting_Ir1–F3_Å": 1.88, "forming_F3–B8_Å": 4.36, "bonded": "F to 1 Ir (×3); B to 3 Ir; H to 1 Ir (×2)"}, "top": {"eV_against_the_top_on_the_structures_mesh": 0.0, "parting_Ir1–F3_Å": 1.95, "forming_F3–B8_Å": 2.27, "bonded": "F to 1 Ir (×2); B to 3 Ir; H to 1 Ir (×2)"}, "after": {"eV_against_the_top_on_the_structures_mesh": -2.82, "parting_Ir1–F3_Å": 3.34, "forming_F3–B8_Å": 1.3, "bonded": "Ir to 3 Ir; F to 1 Ir (×2); B to 3 Ir; H to 1 Ir (×2)"}}, "at_the_top": {"bonds_to_the_slab_Å": {"F6–Ir(s)": [2.15], "F7–Ir(s)": [2.15], "B8–Ir(s)": [2.05, 2.09, 2.09], "H9–Ir(s)": [1.78], "H10–Ir(s)": [1.78]}, "own_bonds_Å": {"Ir1–F2": 1.88, "Ir1–F3": 1.95, "Ir1–F4": 1.88, "Ir1–F5": 1.88, "Ir1–F6": 2.0, "Ir1–F7": 2.0, "B8–H9": 1.38, "B8–H10": 1.38}, "bader_charge_e": -0.7, "bader_charges_e": {"Ir1": 2.21, "F2": -0.49, "F3": -0.59, "F4": -0.5, "F5": -0.49, "F6": -0.59, "F7": -0.59, "B8": 0.83}, "work_function_eV": {"clean": 5.75, "with_it": 7.24}, "d_band_centre_of_the_bonded_atoms_when_clean_eV": -2.13, "moment_of_the_cell_μB": 1.53, "largest_move_of_a_slab_atom_Å": 0.11, "wavenumbers_cm-1": "42i 34 46 63 68 116 181 184 190 190 211 221 248 296 322 343 435 439 439 451 524 583 610 612 645 652 684 1022 1704 1717", "structure_Å": "Ir1 0.00 0.00 3.51; F2 0.38 1.34 4.77; F3 -1.65 0.94 3.05; F4 1.60 -0.92 3.86; F5 -0.96 -1.01 4.77; F6 1.05 1.07 2.18; F7 -0.40 -1.45 2.18; B8 -2.94 1.70 1.35; H9 -2.93 2.99 1.83; H10 -4.06 1.05 1.83; Ir(s) 1.10 0.95 0.03; Ir(s) -0.27 -1.43 0.03; Ir(s) -4.41 0.91 0.09; Ir(s) -1.58 0.91 0.03; Ir(s) -2.99 3.37 0.09"}}, "notes": ["BH2F* has no energy, as it relaxed to BF* + 2 H*.", "IrF6* is taken as it lands from the gas, with no full bond from its Ir to the slab. A form with one may be much lower, and may be the one in which it lands on another face.", "Past the top further bonds part, to give IrF5* + BF* + 2 H*, so the path doesn't end at the equation's products, and any backward rate follows only from detailed balance."], "run_times": ["a search for a fragment's poses with the learned potential PET-MAD (103 atoms): 430 s on 16 vCPUs (AMD EPYC).", "a search for a step's saddles with the learned potential PET-MAD (106 atoms): 5,625 s on 16 vCPUs (AMD EPYC).", "rev-vdW-DF2 search for a saddle and its ends in our DFT code, with the learned potential PET-MAD choosing the steps, 2 runs (106 atoms): 2,715 to 3,667 s each on 16 vCPUs (AMD EPYC).", "rev-vdW-DF2 relaxation of a slab in our DFT code (96 atoms): 58 s on 16 vCPUs (AMD EPYC).", "rev-vdW-DF2 single point on a slab in our DFT code, with a search for lower electronic states, 2 runs (96 atoms): 37 to 456 s each on 16 vCPUs (AMD EPYC).", "r²SCAN+rVV10 single point on a slab in our DFT code, with a search for lower electronic states (96 atoms): 276 s on 16 vCPUs (AMD EPYC).", "optB88-vdW single point on a slab in our DFT code, with a search for lower electronic states (96 atoms): 70 s on 16 vCPUs (AMD EPYC).", "RPBE single point on a slab in our DFT code, with a search for lower electronic states (96 atoms): 52 s on 16 vCPUs (AMD EPYC).", "searches for saddles and their ends with a learned potential, and not DFT (106 atoms): 28 s on one shared H100.", "rev-vdW-DF2 single point on a slab in our DFT code, with a search for lower electronic states (106 atoms): 595 s on 32 vCPUs (Intel Xeon).", "r²SCAN+rVV10 single point on a slab in our DFT code, with a search for lower electronic states (106 atoms): 2,243 s on 32 vCPUs (Intel Xeon).", "optB88-vdW single point on a slab in our DFT code, with a search for lower electronic states (106 atoms): 389 s on 32 vCPUs (Intel Xeon).", "RPBE single point on a slab in our DFT code, with a search for lower electronic states (106 atoms): 286 s on 32 vCPUs (AMD EPYC).", "rev-vdW-DF2 force constants of an adsorbate by finite differences in our DFT code, 2 runs (106 atoms): 1,591 to 1,820 s each on 16 vCPUs (AMD EPYC)."]}